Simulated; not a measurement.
{"formula": "Sc3Ag8", "space_group": "C2/m", "property": "relaxed structure and formation energy", "method": {"name": "r²SCAN", "program": "dft", "known_error": "On alloys and other crystals with few anions or none in our tests, it missed measured formation enthalpies by 0.05 eV per atom and volumes by 1.5% on average. Its competing phases and elements may have used any of our builds. Put on one zero, their energies agreed within 0.13 meV per atom in nine of ten, but about one magnetic run in fifty ended in another state."}, "notes": ["A learned potential took the relaxation's first steps, and DFT finished it. No distortion of lower symmetry was looked for, except any that an order of spins or orbitals brings, so the crystal may be unstable against one.", "The hull is built from a list of measured and predicted phases of these elements, in the same method. Most of those were relaxed by a learned potential and then loosely by DFT, which in a few left the potential's cell as it was.", "In our tests the cohesive energies of 22 transition metals missed by 0.4 eV per atom on average, and a compound carries its elements' errors in proportion.", "The states at the Fermi level are averaged over about 0.1 eV.", "A label such as Sc1 counts that element's sites, in the structure's order.", "The formation energy is relative to hcp Sc (ferromagnetic in r²SCAN, unlike the real metal; the moments lower that metal by about 40 meV per Sc atom) and fcc Ag.", "Our list of phases has no other structure of this formula, so none was compared."], "structure": {"cell": {"a": 9.362, "b": 4.051, "c": 10.893, "beta": 104.49}, "sites": [["Sc", "2a", 0, 0, 0], ["Sc", "4i", 0.1033, 0, 0.6428], ["Ag", "4i", 0.1706, 0, 0.2721], ["Ag", "4i", 0.2749, 0, 0.9084], ["Ag", "4i", 0.3674, 0, 0.544], ["Ag", "4i", 0.4493, 0, 0.1778]], "relaxed_in": "r²SCAN", "before_relaxation": {"source": "a calculated one from the Alexandria database", "space_group": "C2/m", "cell": {"a": 9.472, "b": 4.061, "c": 11.06, "beta": 104.53}, "sites": [["Sc", "2a", 0, 0, 0], ["Sc", "4i", 0.1027, 0, 0.643], ["Ag", "4i", 0.1707, 0, 0.2715], ["Ag", "4i", 0.2753, 0, 0.9086], ["Ag", "4i", 0.3675, 0, 0.544], ["Ag", "4i", 0.4486, 0, 0.1777]]}}, "values": {"formation_energy_eV_per_atom": -0.196, "energy_above_hull_meV_per_atom": 48, "cohesive_energy_eV_per_atom": 3.38, "band_gap_eV": 0.0, "states_at_fermi_level_per_eV_per_atom": 0.47, "unenhanced_sommerfeld_coefficient_mJ_per_K2_per_mol_of_atoms": 1.1, "density_g_per_cm3": 8.29, "volume_Å3_per_atom": 18.18, "magnetic_order": "none", "dimensions_of_bonding": 3, "is_polar": false, "nearest_neighbours_Å": {"Ag–Ag": 2.88, "Sc–Ag": 2.91}, "neighbours": {"Sc1": "12 Ag at 2.91 to 2.99 Å [cuboctahedron]", "Sc2": "11 Ag at 2.91 to 2.99 Å and 1 Sc at 3.23 Å [cuboctahedron]", "Ag1": "8 Ag at 2.90 to 3.07 Å and 4 Sc (2 at 2.91, 1 at 2.94 and 1 at 2.99 Å) [cuboctahedron]", "Ag2": "8 Ag at 2.90 to 2.98 Å and 4 Sc (2 at 2.91, 1 at 2.94 and 1 at 2.98 Å) [cuboctahedron]", "Ag3": "7 Ag at 2.88 to 3.09 Å and 5 Sc (3 at 2.93 and 2 at 2.99 Å) [cuboctahedron]", "Ag4": "8 Ag at 2.90 to 3.09 Å and 4 Sc (2 at 2.92 and 2 at 2.94 Å) [cuboctahedron]"}, "lowest_mixture_of_other_formulas": [{"formula": "ScAg2", "space_group": "I4/mmm", "share_of_atoms": 0.545, "formation_energy_eV_per_atom": -0.292, "structure_is_from": "the Materials Project"}, {"formula": "ScAg4", "space_group": "I4/m", "share_of_atoms": 0.455, "formation_energy_eV_per_atom": -0.187, "structure_is_from": "the Materials Project"}], "energy_above_that_mixture_meV_per_atom": 48}, "notes_on_the_results": {"notes": ["The relaxed crystal is itself among the listed phases, one from Alexandria.", "No lower state came from starting with parallel or opposed spins."]}, "run_times": {"relaxation_and_ground_state": ["The learned potential PET-MAD, first guess at the structure, which DFT may not use (11 atoms): 12 s on 4 vCPUs (AMD EPYC).", "r²SCAN single point, 3 runs (11 atoms): from 20 s (180 k-points, light settings) to 22 s (48 k-points, spin-polarised) on 4 vCPUs (Intel Xeon), summing to 63 s.", "r²SCAN single point, 9 runs: from 8 s (11 atoms, 480 k-points) to 54 s (22 atoms, 90 k-points, spin-polarised, light settings) on 16 vCPUs, summing to 2.9 min.", "r²SCAN relaxation, 2 runs (11 atoms): 12 s (200 k-points, 4 steps) and 31 s (480 k-points, 5 steps) on 16 vCPUs.", "r²SCAN single point with band energies (11 atoms, 240 k-points, bands at 318 k-points): 28 s on 16 vCPUs (Intel Xeon).", "Together these used 70 vCPU-minutes."]}}